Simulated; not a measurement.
{"formula": "Rh3Pt8Cu2", "space_group": "P-1", "property": "plasma frequency and Fermi velocity", "method": {"name": "r²SCAN", "program": "The DFT code and BoltzTraP2 26.3.1", "known_error": "In our tests on 28 metals, its plasma frequencies missed the measured ones by 13% in the median and were mostly too high, most of all in the magnets Fe and FeSn, at 1.7 and 2.6 times the measured."}, "notes": ["BoltzTraP2 interpolated the bands from 13456 irreducible k-points. The sums over the Fermi surface are at 300 K, without spin–orbit coupling. The plasma frequency is Drude's, unscreened. All electrons are taken to have one mean free path λ, which isn't calculated. Correlations that make electrons heavier are left out."], "caution": "Some of these results are doubtful; see the notes after them.", "values": {"plasma_frequency_eV": 3.51, "rms_fermi_velocity_1e5_m_per_s": 2.21, "resistivity_times_mean_free_path_1e-16_ohm_m2": 9.92, "lowest_plasma_frequency_eV": 3.16, "highest_plasma_frequency_eV": 3.81, "resistivity_times_mean_free_path_along_best_axis_1e-16_ohm_m2": 8.79, "resistivity_times_mean_free_path_along_worst_axis_1e-16_ohm_m2": 11.4}, "structure": {"cell": {"a": 4.728, "b": 6.126, "c": 7.224, "alpha": 94.92, "beta": 109.08, "gamma": 105.08}, "sites": [["Rh", "1a", 0, 0, 0], ["Rh", "2i", 0.309, 0.6113, 0.541], ["Pt", "2i", 0.0722, 0.1578, 0.3827], ["Pt", "2i", 0.1579, 0.308, 0.7734], ["Pt", "2i", 0.2303, 0.4576, 0.1532], ["Pt", "2i", 0.4556, 0.9278, 0.2988], ["Cu", "2i", 0.3852, 0.7708, 0.9247]], "relaxed_in": "r²SCAN", "starting_structure": "a calculated one from the Alexandria database"}, "ground_state": {"method": "r²SCAN", "program": "dft", "energy_above_hull_meV_per_atom": 49, "magnetic_order": "none"}, "notes_on_the_results": {"notes": ["The plasma frequency is 3.81 eV at 25° from [110], 3.54 at 9° from [011] and 3.16 at 5° from [1−11], with a root mean square of 3.51. On their own k-mesh, these sums have 1.40 states per eV and atom at the Fermi level.", "The resistivity times λ is 8.79 × 10⁻¹⁶ Ω m² at 23° from [110], 9.92 at 10° from [011] and 11.4 at 3° from [1−11], with a harmonic mean of 9.92.", "These figures aren't quite converged: between the two densest k-meshes that were used, the lowest, the middle and the highest plasma frequency differ by 0.11, 0.15 and 0.16 eV, and their root mean square by 4%."]}, "run_times": {"this_property": ["r²SCAN single point with band energies, 33 runs (13 atoms, 270 k-points): from 37 s (bands at 212 k-points) to 2.1 min (bands at 320 k-points) on 16 vCPUs, summing to 31 min.", "BoltzTraP2, band interpolation and Boltzmann transport, 3 runs (13 atoms): from 5 s (12 bands, 212 irreducible k-points) to 16 s (13 bands, 1,542 irreducible k-points) on 4 vCPUs (AMD EPYC), summing to 27 s.", "BoltzTraP2, band interpolation and Boltzmann transport, 2 runs (13 atoms, 13 bands): 47 s (4,706 irreducible k-points) and 8.1 min (13,456 irreducible k-points) on 32 vCPUs.", "Together these used 13 vCPU-hours."]}}